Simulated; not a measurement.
{"formula": "Ti2GaAl", "space_group": "P4/mmm", "property": "relaxed structure and formation energy", "method": {"name": "r²SCAN", "program": "dft", "known_error": "On alloys and other crystals with few anions or none in our tests, it missed measured formation enthalpies by 0.05 eV per atom and volumes by 1.5% on average. Its competing phases and elements may have used any of our builds. Put on one zero, their energies agreed within 0.13 meV per atom in nine of ten, but about one magnetic run in fifty ended in another state."}, "notes": ["A learned potential took the relaxation's first steps, and DFT finished it. No distortion of lower symmetry was looked for, except any that an order of spins or orbitals brings, so the crystal may be unstable against one.", "The hull is built from a list of measured and predicted phases of these elements, in the same method. Most of those were relaxed by a learned potential and then loosely by DFT, which in a few left the potential's cell as it was.", "In our tests the cohesive energies of 22 transition metals missed by 0.4 eV per atom on average, and a compound carries its elements' errors in proportion.", "The states at the Fermi level are averaged over about 0.1 eV.", "The formation energy is relative to ω-Ti (lower in r²SCAN than its usual form), α-Ga and fcc Al."], "values": {"formation_energy_eV_per_atom": -0.485, "energy_above_hull_meV_per_atom": 11, "cohesive_energy_eV_per_atom": 4.44, "band_gap_eV": 0.0, "states_at_fermi_level_per_eV_per_atom": 0.7, "unenhanced_sommerfeld_coefficient_mJ_per_K2_per_mol_of_atoms": 1.66, "density_g_per_cm3": 5.07, "volume_Å3_per_atom": 15.76, "magnetic_order": "none", "dimensions_of_bonding": 3, "is_polar": false, "nearest_neighbours_Å": {"Ti–Ga": 2.79, "Al–Al": 2.8}, "neighbours": {"Ti": "4 Ga at 2.79 Å, 4 Ti at 2.80 Å and 4 Al at 2.85 Å [cuboctahedron]", "Ga": "8 Ti at 2.79 Å and 4 Ga at 2.80 Å [cuboctahedron]", "Al": "4 Al at 2.80 Å and 8 Ti at 2.85 Å [cuboctahedron]"}, "lowest_mixture_of_other_formulas": [{"formula": "Ti5Ga3", "space_group": "I4/mcm", "share_of_atoms": 0.5, "formation_energy_eV_per_atom": -0.507, "structure_is_from": "the Materials Project"}, {"formula": "TiAl2", "space_group": "I4_1/amd", "share_of_atoms": 0.375, "formation_energy_eV_per_atom": -0.471, "structure_is_from": "the Materials Project"}, {"formula": "TiGa", "space_group": "P4/mmm", "share_of_atoms": 0.125, "formation_energy_eV_per_atom": -0.527, "structure_is_from": "the Materials Project"}], "energy_above_that_mixture_meV_per_atom": 11}, "structure": {"cell": {"a": 2.805, "c": 8.011}, "sites": [["Ti", "2g", 0, 0, 0.2451], ["Ga", "1c", 0.5, 0.5, 0], ["Al", "1d", 0.5, 0.5, 0.5]], "relaxed_in": "r²SCAN", "before_relaxation": {"source": "a calculated one from the Alexandria database", "space_group": "P4/mmm", "cell": {"a": 2.818, "c": 8.043}, "sites": [["Ti", "2g", 0, 0, 0.2462], ["Ga", "1c", 0.5, 0.5, 0], ["Al", "1d", 0.5, 0.5, 0.5]]}}, "notes_on_the_results": {"notes": ["Another structure of this formula, one from OQMD in space group P4/mmm too, lies 3 meV per atom below the crystal, which counts as a tie, and has nearly the same volume.", "No lower state came from starting with parallel or opposed spins. The first, coarse run had moments, which died in the relaxation."]}, "run_times": {"relaxation_and_ground_state": ["The learned potential PET-MAD, first guess at the structure, which DFT may not use (4 atoms): 15 s on 4 vCPUs (AMD EPYC).", "r²SCAN single point, 13 runs: from 5 s (4 atoms, 486 k-points, light settings) to 15 s (8 atoms, 294 k-points, spin-polarised, light settings) on 4 vCPUs (Intel Xeon), summing to 2.0 min.", "r²SCAN relaxation, 2 runs (4 atoms, 588 k-points, spin-polarised, 5 steps): 19 to 20 s each on 4 vCPUs (Intel Xeon).", "r²SCAN relaxation (4 atoms, 3,380 k-points, 4 steps): 11 s on 16 vCPUs (Intel Xeon).", "r²SCAN single point with band energies (4 atoms, 726 k-points, bands at 313 k-points): 9 s on 4 vCPUs (Intel Xeon).", "Together these used 15 vCPU-minutes."]}}